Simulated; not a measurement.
{"formula": "Zr4MnCu", "space_group": "P4/mcc", "property": "magnetocrystalline anisotropy and orbital moments", "method": {"name": "r²SCAN with spin–orbit coupling, in the projected form, by second variation, summed by tetrahedra", "program": "dft", "known_error": "On 20 ferromagnetic metals in our tests, given their measured structures and orders, it had the measured easy direction for 16 and the anisotropy constant within a factor of two for 10, but another order can reverse its sign. r²SCAN has no unique form for spins that can tilt. On 60 random magnets with small cells, in the DFT code but with smearing, older PAW data and coarser k-meshes, the spin–orbit part in its multicollinear form, which we trust less, differed from the projected form's by a median of 21%, and had the other sign for 6. In the projected form, second variation came within 10% of self-consistent runs for 56 of the 58 of those that had both."}, "notes": ["These values belong to the calculated collinear order, which may well not be the real one, and another order would have others.", "The anisotropy is for 0 K, and includes the dipolar energy. We haven't tested the orbital moments against measurements.", "The remaining notes are on the crystal's structure and ground state.", "r²SCAN can give a metal moments that are too large, or that the real one lacks, and can choose the wrong order."], "structure": {"cell": {"a": 6.725, "c": 5.167}, "sites": [["Zr", "8m", 0.1601, 0.3414, 0], ["Mn", "2a", 0, 0, 0.25], ["Cu", "2c", 0.5, 0.5, 0.25]], "relaxed_in": "r²SCAN", "starting_structure": "a calculated one from the Alexandria database"}, "values": {"anisotropy_constant_MJ_per_m3": -0.53, "anisotropy_energy_meV_per_magnetic_atom": -0.38, "easy_plane_at_right_angles_to": "c", "direction_is_clear_of_the_k_point_error": true, "orbital_moments_μB": {"spins along c": {"Mn": -0.001}, "spins along a": {"Mn": -0.004}}}, "ground_state": {"method": "r²SCAN", "program": "dft", "energy_above_hull_meV_per_atom": 53, "magnetic_order": "antiferromagnetic"}, "notes_on_the_results": {"notes": ["In the calculated order, spins are opposed in all of the Mn–Mn pairs at 2.58 Å. The real crystal's pattern can be another.", "Spin–orbit coupling is added to the collinear state by second variation. In r²SCAN the spin moments within atomic spheres are Mn ±3.08 μB.", "The spins lie in the plane at right angles to c. Along c they cost 0.385 meV per magnetic atom more, so K = −0.53 MJ/m³, to within about 0.01 from the k-points and how they are summed.", "In meV per magnetic atom, the energy along a less that along c is made of −0.300 from spin–orbit coupling in second variation with smearing, −0.012 from removing the smearing and −0.074 from the dipolar fields between the atoms (without a sample's shape). Half the change in each element's spin–orbit energy is Zr −0.257, Mn −0.070, Cu +0.023. That splits what two elements cause together equally between them, and would add up to the first part if second order were exact.", "Orbital moments are means over a site's atoms, projected on orthogonalised (Löwdin) atomic orbitals, in second variation, and positive where parallel to the atom's spin.", "The dipolar part is summed over the spin density of the run without spin–orbit coupling. It leaves out each atom's field on itself, taking an atom to be all the points that lie nearest to it. With touching spheres as the atoms, it would be −0.073 meV per magnetic atom, in place of −0.074.", "In its projected form, r²SCAN sees the spin density only along the direction that is being tested, so a tilt of the spins away from that direction has no exchange field.", "The finest k-mesh has 864 points. The directions' energies are summed on it by tetrahedra, which have no smearing but converge more slowly with the k-mesh. The density, the spin and orbital moments and the elements' shares have a Gaussian smearing of 0.1 eV. The PAW data and the cutoff, of 528 eV, are the defaults of the DFT code."]}, "run_times": {"this_property": ["r²SCAN single point (24 atoms, 108 k-points, spin-polarised): 87 s on 8 vCPUs (Intel Xeon).", "NumPy and SciPy, dipolar sum over the spin density: 18 s on 8 vCPUs (Intel Xeon).", "r²SCAN single point with force-theorem magnetic anisotropy, continued from the converged state (24 atoms, 108 k-points, 864-point k-mesh for the non-self-consistent bands, spin-polarised): 8.8 min on 8 vCPUs (Intel Xeon).", "Together these used 84 vCPU-minutes."]}}